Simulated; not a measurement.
{"material": "amorphous Si₈₇P₁₃ oxide", "family": "silicate glasses and oxynitrides", "design": {"base": "Si", "second": "P", "second_percent": 13, "third": null, "third_percent": 0, "fourth": null, "fourth_percent": 0, "nitrogen": 0}, "nominal_atomic_percent": {"O": 67.37, "P": 4.24, "Si": 28.38}, "method": "One cell of this glass, which learned potentials quenched from the melt and DFT then relaxed. One cell's values scatter about the glass's. Springs kept the hot anions from pairing. So fast a quench leaves more disorder than a real glass has, and the composition may really crystallise or unmix. VASP then calculated the cells in r²SCAN+rVV10 at one k-point, without spin. A cell counts as relaxed if no force is over 0.15 eV/Å. A learned potential proposes how the ions follow a strain or a field, and directions in which it slides are pinned. That can leave one cell's modulus a fifth too high. The moduli are Voigt's averages, an upper bound. Neighbours are counted within 1.32 times the cation's usual distance to its three nearest anions, and their means are over the cations. The mean bond length averages each kind of bond's median. The formation energy is from the elements' crystals and molecules, whose runs had their own cutoff and k-meshes, with no correction. The electrons' responses are plain r²SCAN's. The spectrum is of independent electrons on a finer mesh, with the empty bands raised by HSE06's shift. Tauc's line is fitted where α is 30,000 to 200,000 per cm, and no gap is given where it ends well below the cells' lowest transitions. The index is at 633 nm, from ε∞ in a finite field, with that spectrum's dispersion.", "check_against_measurements": {"summary": "Against measurements on dense films and bulk glasses of oxides and oxynitrides, this method's mean error, and its root-mean-square error in a change, were: density 1% low and 5% (45 cases); Young's modulus 18% low and 21% (29 cases); index 1% high and 3% (34 cases); dielectric constant κ 3% low and 37% (76 cases); Tauc gap 13% low and 23% (31 cases, and 1 with no value). Over amorphous materials of all sorts, they were 1% high and 2% for 50 bond lengths, and 1% high and 13% for 53 coordination numbers. No formation energy or thermal conductivity was compared.", "properties": {"density": {"bar": "met", "least_change_taken_as_resolved": "12%"}, "Young's modulus": {"bar": "missed, with an error in a change of 21% (23% among films), against a bar of 11% and 64% for predicting no change", "least_change_taken_as_resolved": "26%"}, "refractive index": {"bar": "missed, with an error in a change of 4.1% among films, against a bar of 3.5% and 19% for predicting no change", "least_change_taken_as_resolved": "7%"}, "dielectric constant κ": {"bar": "missed, with an error in a change of 37% (45% among films), against a bar of 15% and 90% for predicting no change", "least_change_taken_as_resolved": "57%"}, "Tauc gap": {"bar": "missed, with an error in a change of 23%, against a bar of 9% and 39% for predicting no change", "least_change_taken_as_resolved": "26%"}, "mean bond length": {"bar": "missed, with an error in a change of 2.7% among films, against a bar of 2% and 22% for predicting no change", "least_change_taken_as_resolved": "4%"}, "mean coordination number": {"bar": "missed, with an error in a change of 13% (15% among films), against a bar of 10% and 69% for predicting no change", "least_change_taken_as_resolved": "17%"}}}, "atoms_in_the_cell": {"O": 66, "P": 4, "Si": 28}, "density_g_per_cm3": 2.43, "youngs_modulus_gpa": 67.731, "mean_coordination": 4.031, "mean_bond_length_angstrom": 1.613, "formation_energy_ev_per_atom": -2.866, "static_dielectric_constant": 4.1, "refractive_index": 1.504, "tauc_gap_ev": 7.9, "bulk_modulus_gpa": 35.673, "shear_modulus_gpa": 28.614, "electronic_dielectric_constant": 2.237, "hse06_gap_between_levels_at_gamma_ev": 6.322, "failures": [], "structure_from_the_learned_potential": {"cubic_cell_side_angstrom": 11.025, "positions_angstrom": {"O": [[5.704, 8.798, 9.685], [2.982, 1.488, 1.382], [10.915, 2.12, 4.006], [3.769, 2.388, 7.476], [7.967, 7.177, 0.813], [0.151, 8.945, 3.138], [2.798, 10.475, 10.949], [5.417, 4.954, 7.402], [10.17, 10.704, 0.663], [4.716, 1.991, 3.263], [4.718, 5.45, 3.449], [7.924, 5.364, 7.994], [7.509, 10.89, 0.714], [7.1, 5.182, 5.38], [8.354, 1.889, 4.834], [4.059, 6.544, 1.152], [7.406, 7.097, 3.404], [9.111, 3.6, 2.818], [3.759, 3.912, 1.593], [10.089, 3.931, 8.639], [5.043, 0.634, 10.892], [9.499, 10.209, 9.262], [10.202, 8.217, 0.14], [2.356, 2.88, 3.624], [4.871, 0.985, 5.768], [3.708, 9.109, 2.118], [3.152, 8.44, 9.544], [7.956, 9.647, 7.339], [10.138, 8.057, 7.431], [7.191, 0.524, 9.272], [0.736, 10.193, 5.264], [4.523, 0.006, 8.106], [5.501, 10.523, 3.638], [6.168, 4.802, 1.23], [0.479, 4.585, 3.309], [10.052, 5.844, 1.535], [0.43, 7.655, 5.283], [3.031, 0.112, 4.121], [7.237, 3.052, 6.924], [8.607, 9.288, 2.358], [0.08, 5.585, 7.085], [9.021, 0.935, 2.591], [1.956, 8.153, 0.634], [2.533, 0.476, 6.621], [3.433, 6.478, 5.652], [9.415, 5.822, 4.193], [1.174, 3.009, 8.103], [1.788, 7.527, 7.458], [9.614, 6.21, 9.883], [3.212, 4.442, 8.872], [3.043, 9.081, 5.72], [4.704, 6.474, 9.486], [2.603, 7.013, 3.188], [9.841, 3.269, 6.325], [4.447, 7.97, 7.567], [8.877, 1.022, 7.358], [8.04, 7.415, 5.942], [5.559, 4.008, 9.859], [6.146, 8.686, 1.864], [6.861, 2.32, 0.328], [2.857, 1.919, 9.85], [4.905, 7.975, 4.113], [1.132, 3.75, 5.795], [9.558, 9.297, 5.164], [8.107, 4.329, 10.434], [0.884, 9.498, 9.844]], "P": [[3.997, 0.903, 7.082], [10.981, 8.988, 4.579], [4.666, 7.978, 9.105], [2.211, 9.165, 10.513]], "Si": [[2.308, 10.466, 5.39], [0.946, 3.347, 4.273], [4.563, 0.688, 4.186], [9.351, 2.155, 3.575], [6.694, 3.876, 11.008], [2.666, 2.937, 8.592], [3.918, 6.68, 4.134], [8.581, 2.292, 6.394], [5.088, 9.115, 2.972], [8.894, 8.625, 6.534], [8.337, 10.889, 8.342], [8.84, 10.718, 1.622], [3.413, 2.6, 2.472], [0.074, 3.903, 7.196], [9.472, 6.794, 0.345], [10.359, 9.648, 10.486], [7.592, 8.051, 2.112], [9.997, 4.983, 2.919], [0.321, 7.12, 6.862], [3.049, 7.67, 1.781], [6.647, 0.818, 10.776], [3.484, 0.959, 10.973], [4.737, 4.95, 8.86], [7.987, 6.365, 4.715], [6.943, 4.647, 6.914], [8.969, 4.903, 9.173], [4.717, 5.189, 1.834], [3.137, 7.751, 6.609]]}}, "structure_relaxed_by_dft": {"cubic_cell_side_angstrom": 11.035, "positions_angstrom": {"O": [[5.709, 8.793, 9.7], [3.006, 1.485, 1.382], [10.919, 2.124, 4.003], [3.778, 2.382, 7.489], [7.969, 7.2, 0.788], [0.141, 8.971, 3.148], [2.799, 10.478, 10.961], [5.422, 4.956, 7.417], [10.179, 10.702, 0.667], [4.728, 2.005, 3.271], [4.733, 5.454, 3.461], [7.939, 5.365, 7.984], [7.512, 10.899, 0.723], [7.096, 5.187, 5.383], [8.359, 1.887, 4.837], [4.065, 6.554, 1.165], [7.402, 7.081, 3.378], [9.113, 3.61, 2.83], [3.782, 3.918, 1.594], [10.11, 3.945, 8.642], [5.05, 0.614, 10.895], [9.523, 10.222, 9.259], [10.223, 8.221, 0.13], [2.356, 2.884, 3.61], [4.873, 0.997, 5.775], [3.709, 9.126, 2.135], [3.156, 8.448, 9.569], [7.956, 9.653, 7.353], [10.125, 8.038, 7.427], [7.208, 0.525, 9.286], [0.738, 10.204, 5.274], [4.559, 0.016, 8.108], [5.511, 10.538, 3.647], [6.188, 4.811, 1.236], [0.475, 4.597, 3.319], [10.039, 5.856, 1.542], [0.429, 7.676, 5.286], [3.037, 0.123, 4.131], [7.24, 3.051, 6.929], [8.606, 9.293, 2.367], [0.095, 5.581, 7.066], [9.028, 0.935, 2.59], [1.963, 8.165, 0.645], [2.555, 0.465, 6.641], [3.453, 6.488, 5.673], [9.417, 5.834, 4.205], [1.178, 2.993, 8.102], [1.782, 7.54, 7.468], [9.615, 6.215, 9.887], [3.211, 4.435, 8.884], [3.041, 9.088, 5.718], [4.686, 6.485, 9.479], [2.613, 7.025, 3.208], [9.843, 3.274, 6.334], [4.438, 7.998, 7.587], [8.883, 1.019, 7.359], [8.014, 7.443, 5.917], [5.556, 4.023, 9.878], [6.141, 8.691, 1.86], [6.849, 2.319, 0.328], [2.861, 1.899, 9.852], [4.92, 7.985, 4.123], [1.135, 3.726, 5.797], [9.569, 9.309, 5.177], [8.111, 4.319, 10.425], [0.894, 9.505, 9.856]], "P": [[4.013, 0.903, 7.093], [10.988, 9.007, 4.587], [4.663, 7.989, 9.119], [2.215, 9.169, 10.532]], "Si": [[2.31, 10.479, 5.397], [0.949, 3.347, 4.266], [4.572, 0.697, 4.191], [9.353, 2.157, 3.572], [6.7, 3.879, 11.019], [2.668, 2.93, 8.603], [3.933, 6.686, 4.15], [8.587, 2.289, 6.398], [5.097, 9.127, 2.981], [8.885, 8.629, 6.535], [8.347, 10.897, 8.35], [8.848, 10.723, 1.627], [3.425, 2.605, 2.469], [0.08, 3.899, 7.196], [9.477, 6.803, 0.338], [10.372, 9.657, 10.49], [7.591, 8.058, 2.1], [10.0, 4.996, 2.929], [0.319, 7.122, 6.859], [3.052, 7.682, 1.796], [6.652, 0.813, 10.787], [3.492, 0.946, 10.982], [4.734, 4.957, 8.873], [7.976, 6.37, 4.706], [6.943, 4.647, 6.915], [8.977, 4.907, 9.172], [4.735, 5.2, 1.843], [3.137, 7.765, 6.62]]}}, "run_times": ["melt and quench on the learned potential PET-MAD-S 1.6 (with VASP's single points, to correct its pressure), 5 runs (98 atoms): 4,792 to 5,296 s each on 4 vCPUs (AMD EPYC).", "r²SCAN+rVV10 relaxation in VASP, 6 runs (98 atoms): 264 to 710 s each on 16 vCPUs (AMD EPYC, Intel Xeon).", "r²SCAN response to a field in VASP, 4 runs (98 atoms): 665 to 1,193 s each on 16 vCPUs (AMD EPYC, Intel Xeon).", "r²SCAN response to a field in VASP (again, by damped steps, as the Born charges had missed their sum rule), 2 runs (98 atoms): 2,846 to 2,872 s each on 16 vCPUs (AMD EPYC).", "r²SCAN+rVV10 force constants in VASP, 4 runs (98 atoms): 394 to 978 s each on 16 vCPUs (AMD EPYC, Intel Xeon).", "r²SCAN+rVV10 elastic constants in VASP, 6 runs (98 atoms): 728 to 1,284 s each on 16 vCPUs (AMD EPYC, Intel Xeon).", "HSE06 levels in VASP, 4 runs (98 atoms): 125 to 171 s each on 16 vCPUs (AMD EPYC, Intel Xeon).", "r²SCAN optical spectrum in VASP, 4 runs (98 atoms): 381 to 1,085 s each on 16 vCPUs (AMD EPYC).", "melt and quench on the learned potential PET-MAD-S 1.6 (98 atoms): 2,750 s on 4 vCPUs (Intel Xeon)."]}